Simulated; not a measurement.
{"formula": "Zr5PdZn4", "space_group": "P4/mmm", "property": "orbital make-up of the electronic states", "method": {"name": "r²SCAN, with Löwdin's projections of the states", "program": "our DFT code", "known_error": "In our tests on 61 crystals, our DFT code and VASP agreed within 0.05 eV on a centre and 1 point on a share nine times in ten, but another choice of orbitals often changes a share by 10 to 60% of itself, and typically moves a centre by 0.1 eV, or by 0.3 for an early metal's d and 0.7 for a metal's p."}, "notes": ["Our DFT code projects the states on free atoms' orbitals, made orthogonal by Löwdin's method, and our own script averages over energy, so counts and shares are approximate.", "A shell's centre is the mean energy of the middle 80% of its filled states, over all its element's atoms, and its marks are the means around their 10% and 90% points. Its count includes its share of the bonds, so a formally empty shell has one too.", "In our tests against measurement (in arXiv:1505.05245 and arXiv:2007.11150), r²SCAN put the d states of Zn and Cd 1.6 to 3.2 eV too high.", "Energies are from the Fermi level, and states are counted down to −12 eV, or −17 for Zr 4d and Zn 3d. A shell may have gaps between its marks, so its centre is a mean and needn't be a level. Weight in a distant band can pull a mark far out, and the centre too.", "Densities of states are of both spins, and are converged to about 5%, except beside narrow peaks and in dips. Those at the Fermi level are averaged over about 0.1 eV, so beside a steep edge they take in its tail.", "The rest of the states lies in shells that aren't named, such as most elements' outer s, or in no orbital, as between the atoms. Most metals' empty p shells aren't projected on, so their neighbours' counts and shares take in part of that weight."], "caution": "The crystal's structure or ground state is in some doubt; see the notes after the results.", "structure": {"cell": {"a": 3.325, "c": 16.648}, "sites": [["Zr", "1a", 0, 0, 0], ["Zr", "2g", 0, 0, 0.1994], ["Zr", "2g", 0, 0, 0.3992], ["Pd", "1d", 0.5, 0.5, 0.5], ["Zn", "2h", 0.5, 0.5, 0.0997], ["Zn", "2h", 0.5, 0.5, 0.2989]], "relaxed_in": "r²SCAN", "starting_structure": "a calculated one from the Alexandria database"}, "values": {"filled_shells": {"Zr 4d": {"electrons_per_atom": 3.4, "centre_eV": -1.92, "lower_mark_eV": -5.0, "upper_mark_eV": -0.4}, "Pd 4d": {"electrons_per_atom": 9.2, "centre_eV": -3.84, "lower_mark_eV": -4.7, "upper_mark_eV": -2.4}, "Zn 3d": {"electrons_per_atom": 9.9, "centre_eV": -7.39, "lower_mark_eV": -7.5, "upper_mark_eV": -7.2}}, "states_at_the_fermi_level_per_eV_per_atom": 0.43, "mean_states_per_eV_per_atom_in_ranges_from_the_fermi_level": {"−1.5 to 0 eV": 0.73, "−0.3 to 0 eV": 0.49, "0 to 0.3 eV": 0.59, "0 to 1.5 eV": 0.81}, "shares_at_the_fermi_level_percent": {"Zr 4d": 72, "Pd 4d": 8, "Zn 3d": 1, "the rest": 20}, "states_at_the_fermi_level_per_eV_per_atom_of_its_element": {"Zr 4d": 0.62, "Pd 4d": 0.33, "Zn 3d": 0.006}}, "ground_state": {"method": "r²SCAN", "program": "our DFT code", "energy_above_hull_meV_per_atom": 27, "magnetic_order": "ferromagnetic", "kind_of_order_is_decided_in_this_method": false}, "notes_on_the_results": {"notes": ["Within 1.5 eV of the Fermi level the density of states, per eV and atom and averaged over about 0.1 eV, is highest (1.06) at −0.90 eV. It stays above half of that from −2.28 to −0.23 eV, which reaches beyond those 1.5 eV. Within 1.5 eV of the Fermi level it is lowest (0.42) at −0.10 eV.", "The remaining notes are on the crystal's structure and ground state.", "The magnetic order is undecided, since the lowest states are too close to rank with confidence. DFT often gives a metal weak moments that the real one lacks, so this one's may not be real."]}, "run_times": {"this_property": ["Our DFT code, r²SCAN single point with density of states (10 atoms, 363 k-points, 1,600-point k-mesh for the density of states, spin-polarised): 44 s on 16 vCPUs (AMD EPYC)."]}}